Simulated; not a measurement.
{"formula": "BaAgCrTe3", "space_group": "P2_1/m", "property": "band gap", "method": {"name": "HSE06, without phonons or spin–orbit coupling", "program": "dft", "known_error": "In our tests on 44 magnetic insulators of 3d metals, HSE06 missed the measured gap, mostly an edge of absorption, by 0.7 eV on average, and was usually too wide."}, "notes": ["Whether the gap is direct is judged in the zone of the magnetic cell, which is twice as large as the crystal's primitive cell and folds its bands.", "Spin–orbit coupling, which is left out, may narrow this gap.", "In our tests on 257 tellurides, it took 0.2 eV off the gap in the median, and up to 0.6.", "HSE06 can open a false gap in a magnetic chalcogenide, pnictide or intermetallic compound of V, Cr, Fe, Co or Ni that is really a metal, or make a real gap far too wide: in one of our tests three times the measured one.", "HSE06 with spin–orbit coupling isn't set up here for magnets.", "The remaining notes are on the crystal's structure and ground state.", "The ground state's band edges weren't searched for again with spin–orbit coupling, so its gap with that may be too wide. The ground state's two gaps alone don't show whether spin–orbit coupling has inverted the bands.", "r²SCAN+rVV10 can choose the wrong magnetic order, or give one to a crystal that really has none."], "caution": "The crystal's structure or ground state is in some doubt; see the notes after the results.", "values": {"band_gap_eV": 0.61, "gap_type": "direct", "least_direct_gap_eV": 0.61, "band_gap_with_spin_orbit_eV": null}, "structure": {"cell": {"a": 8.261, "b": 4.329, "c": 10.09, "beta": 106.98}, "sites": [["Ag", "2e", 0.0736, 0.25, 0.0906], ["Ba", "2e", 0.2256, 0.25, 0.7776], ["Cr", "2e", 0.6749, 0.25, 0.6494], ["Te", "2e", 0.1109, 0.25, 0.376], ["Te", "2e", 0.5459, 0.25, 0.3689], ["Te", "2e", 0.7158, 0.25, 0.94]], "relaxed_in": "r²SCAN+rVV10", "starting_structure": "a calculated one from the Open Quantum Materials Database"}, "ground_state": {"method": "r²SCAN+rVV10", "program": "dft", "energy_above_hull_meV_per_atom": 29, "band_gap_eV": 0.29, "band_gap_with_spin_orbit_eV": 0.15, "magnetic_order": "antiferromagnetic"}, "notes_on_the_results": {"notes": ["The remaining notes are on the crystal's structure and ground state.", "Calculated moments can open a gap as narrow as this crystal's in one that is really a metal, as r²SCAN's do in TaSe₂, though a real gap may also be wider."]}, "run_times": {"this_property": ["HSE06 single point with band energies, 3 runs (24 atoms, 15 k-points, spin-polarised): from 69 s (bands at 8 k-points) to 99 s (bands at 7 k-points) on 32 vCPUs (AMD EPYC), summing to 4.0 min.", "PBEsol+U single point, 6 runs (24 atoms, 6 k-points, spin-polarised): 17 to 23 s each on 4 vCPUs (AMD EPYC), summing to 2.0 min.", "PBEsol+U search for the lowest filling of the orbitals (24 atoms, 6 k-points, spin-polarised, light settings): 23 s on 4 vCPUs (AMD EPYC).", "Together these used 2.3 vCPU-hours."]}}